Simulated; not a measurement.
{"formula": "EuWO4", "space_group": "I4_1/a", "property": "the electronic and static permittivities, Born charges and optical vibrations at Γ", "method": {"name": "the dielectric response, starting from the crystal as relaxed in PBE0", "program": "our DFT code", "run_in": "PBE0", "as_run": ["Our DFT code calculated the response to a field and the vibrations at Γ by perturbation theory in PBE0, for the relaxed crystal, in its magnetic order. The force constants come from a coarser k-mesh than usual, on which soft polar vibrations come out too soft."], "by_quantity": ["birefringence: PBE0, of the electrons alone, at long wavelengths; in size", "refractive index: PBE0, of the electrons alone, at long wavelengths"], "in_general": "Perturbation theory gives the electronic permittivity and, except in most magnets, the Born charges. Where it can't take the ground state's functional, another stands in. Harmonic vibrations give the ions' part. Against measurements, r²SCAN's electronic permittivity was typically 5% off (HSE06's 2%), at worst 31% high or 66% low, and the top frequency 3%. Across 120 crystals, r²SCAN's static permittivity was typically 4% off below 20, and 21% above. Our DFT code gives the electrons' response and force constants. A repeat uses VASP. Our own scripts take slopes where runs give only forces or Berry phases, impose symmetry and sum rules, find the modes, and apply Gonze and Lee's formulas."}, "notes": ["Our DFT code calculated the response to a field and the vibrations at Γ by perturbation theory in PBE0, for the relaxed crystal, in its magnetic order. The force constants come from a coarser k-mesh than usual, on which soft polar vibrations come out too soft."], "values": {"electronic_permittivity": 3.68, "static_permittivity": 9.5, "refractive_index": 1.918, "birefringence": 0.014, "lowest_optical_vibration_at_Γ_in_cm⁻¹": 73, "highest_vibration_at_Γ_without_the_longitudinal_shift_in_cm⁻¹": 945, "highest_vibration_at_Γ_with_the_longitudinal_shift_in_cm⁻¹": 945}, "structure": {"origin_choice": 2, "cell": {"a": 5.443, "c": 11.977}, "sites": [["Eu", "4a", 0, 0.25, 0.125], ["W", "4b", 0, 0.25, 0.625], ["O", "16f", 0.1389, 0.0153, 0.7069]], "relaxed_in": "PBE0", "starting_structure": "a calculated one from the Open Quantum Materials Database"}, "notes_on_the_results": {"notes": ["Electronic permittivity ε∞, with the ions held: 3.70 in the plane of a and b and 3.64 along c, with a mean of 3.68. Well below the gap and above the vibrations, the mean gives a refractive index of 1.918, and the birefringence is 0.014, with the lower index for a field along c.", "Born charges in e, as means over directions: Eu +2.85, W +4.56, O −1.85 (principal values −3.35, −1.20 and −1.02).", "Static permittivity, with the ions free and the cell held: 10.0 in the plane of a and b and 8.51 along c, with a mean of 9.50. Of the 5.82 that the ions add to the mean, 3.00 comes from the vibration at 114 cm⁻¹ (kinetic energy 60% Eu, 25% W and 15% O), 0.77 from that at 112 cm⁻¹ (61% Eu and 33% W) and 0.61 from that at 811 cm⁻¹ (87% O and 13% W). The polar vibrations' mean frequency, weighted by what each adds and taken over inverse squares, is 137 cm⁻¹.", "Optical vibrations at Γ, without the longitudinal shift, run from 73 to 945 cm⁻¹, and number 33. The lowest one's kinetic energy is 72% W, 15% Eu and 13% O, and the highest one's 100% O. With the field that a long polar wave brings, the polar vibrations reach 910 cm⁻¹ at most, so the highest frequency is still the 945 of one that isn't polar."]}, "run_times": {"this_calculation": ["Our DFT code, PBE0 DFPT Γ-point phonons with their ground state (12 atoms, 3×3×3 k-mesh, spin-polarised): 14 min on 16 vCPUs (Intel Xeon).", "Our DFT code, PBE0 single point (12 atoms, 4×4×4 k-mesh, spin-polarised): 2.4 min on 16 vCPUs (Intel Xeon).", "Our DFT code, PBE0 DFPT permittivity and Born charges with their ground state (12 atoms, 4×4×4 k-mesh, spin-polarised): 11 min on 32 vCPUs (AMD EPYC).", "Together these used 10 vCPU-hours."]}}